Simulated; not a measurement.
{"material": "amorphous BeTiO₃ on Si", "family": "amorphous insulators on silicon, germanium and other cubic channels", "design": {"channel": "Si", "host": "Be", "guest": "Ti", "share": 0.5, "nitrogen": 0}, "what": "one periodic stack of amorphous BeTiO₃ and Si(001), with two interfaces", "formula": "Be26Ti26O94Si88", "method": "A stack is periodic, with two abrupt interfaces on Si(001), and has no native oxide, interlayer, hydrogen or fixed charge. The insulator has just enough extra anions to take the electrons of the faces' cut bonds. The insulator was melted and quenched between the faces by the learned potential PET-MAD, with every mass set to 25 u, under restraints that keep the channel whole, its back bonds free of anions, the anions apart and the film unpolarised. Then r²SCAN relaxed it for up to about eight steps at one k-point, with the channel's inner planes held, and lined up the two sides by the potentials at their atoms. The insulator's edges are medians over 6 cells of the glass alone, which PET-MAD quenched and r²SCAN relaxed. They are from PBE0 with 1/ε∞ of exact exchange, in one snapshot of PET-MAD's zero-point and 300 K vibrations. The channel's edges are HSE06's at r²SCAN's lattice, with the valence edge raised as spin–orbit coupling raises r²SCAN's. The code is our DFT code, but for the channel's lattice and spin–orbit shift and the glass's ε∞, which are VASP's.", "check_against_measurements": {"summary": "This method failed its check, against internal photoemission from one group on 12 channels and photoemission from seven groups on silicon. Between channels, a change in the insulator's conduction edge over the channel's valence edge was 0.68 eV off (root mean square), where 0.5 was allowed and predicting no change gives 0.70. A change of insulator was 0.69 eV off for electrons, against 0.64, and 0.87 for holes, against 0.92. Without silica, both were about twice as far off as predicting no change. Against internal photoemission, the conduction edges of insulators other than silica lay 0.5 eV too low on silicon, on average, and 0.5 eV too high on germanium. Barriers for holes were 0.7 eV too high on average, and Al₂O₃'s and HfO₂'s on silicon 0.9 to 2.3 eV too high. Nine of the alloy channels weren't compared, SiGe among them. The channel's gap, which the barrier for electrons subtracts, is unchecked, as are the density, the permittivity and the bonds.", "properties": {}}, "caveats": ["The potential feels no long-range field, and it sets where the ions near the interface end up, and so the interface's dipole. Melting eight pairs again in r²SCAN moved their mean barriers by up to 0.7 eV, and the standard errors leave that out.", "A stack has a gap if r²SCAN gives it over 0.3 eV at its one k-point. The others are averaged in, and the mean is unsound if they are the majority.", "By our own rule, a cell is partly crystallised if its cations' strongest Bragg peak is over half a perfect crystal's. Glassy ones have 0.15 to 0.4 of it, and some lie between.", "The hybrid's gaps of these glasses can miss those of real films by about 2 eV either way. Silica's is 9.9 eV against a measured 8.9 (Afanas'ev and Stesmans, 2000)."], "against_photoemission": "This very pair wasn't compared. In the check's TiO₂ on Si, the barrier for holes is 1.13 eV above one group's measured value. This design may miss by another amount.", "this_stack": {"electron_barrier_ev": null, "hole_barrier_ev": null, "r2scan_gap_at_one_k_point_ev": 0.108}, "mean_of_all_stacks": {"electron_barrier_ev": null, "hole_barrier_ev": null, "percent_with_a_gap": 20.0}, "partly_crystallised": false, "strongest_bragg_peak_of_the_cations": 0.204, "mean_atom_of_the_channel_faces": {"bonds_to_insulator_anions": 2.0, "bonds_to_insulator_cations": 0.0, "bonds_along_the_face": 0.0, "share_with_under_four_bonds": 0.0}, "largest_force_left_ev_angstrom": 0.342, "quench_ps": 14.4, "structure_from_learned_potential": {"lattice_angstrom": [[10.88, 0.0, 0.0], [0.0, 10.88, 0.0], [0.0, 0.0, 30.904]], "sites_fractional": [["Si", 0.974, 0.9722, 0.4389], ["Si", 0.2688, 0.2715, 0.4433], ["Si", 0.9751, 0.4858, 0.4348], ["Si", 0.2821, 0.79, 0.4482], ["Si", 0.4875, 0.9938, 0.4325], ["Si", 0.7656, 0.2784, 0.4407], ["Si", 0.4784, 0.4787, 0.4478], ["Si", 0.7691, 0.7621, 0.4443], ["Si", 0.1278, 0.3764, 0.3972], ["Si", 0.367, 0.1313, 0.3941], ["Si", 0.1287, 0.8732, 0.3989], ["Si", 0.3738, 0.6275, 0.4035], ["Si", 0.617, 0.3788, 0.3982], ["Si", 0.8698, 0.1245, 0.3986], ["Si", 0.628, 0.868, 0.3967], ["Si", 0.8696, 0.63, 0.3942], ["Si", 0.0008, 0.2479, 0.3537], ["Si", 0.2455, 0.0004, 0.3522], ["Si", 0.0033, 0.7504, 0.3527], ["Si", 0.2513, 0.5055, 0.3544], ["Si", 0.5002, 0.251, 0.3522], ["Si", 0.7479, 0.9993, 0.3529], ["Si", 0.4987, 0.7445, 0.3541], ["Si", 0.7452, 0.5, 0.3524], ["Si", 0.125, 0.125, 0.308], ["Si", 0.375, 0.375, 0.308], ["Si", 0.125, 0.625, 0.308], ["Si", 0.375, 0.875, 0.308], ["Si", 0.625, 0.125, 0.308], ["Si", 0.875, 0.375, 0.308], ["Si", 0.625, 0.625, 0.308], ["Si", 0.875, 0.875, 0.308], ["Si", 0.0, 0.0, 0.264], ["Si", 0.25, 0.25, 0.264], ["Si", 0.0, 0.5, 0.264], ["Si", 0.25, 0.75, 0.264], ["Si", 0.5, 0.0, 0.264], ["Si", 0.75, 0.25, 0.264], ["Si", 0.5, 0.5, 0.264], ["Si", 0.75, 0.75, 0.264], ["Si", 0.125, 0.375, 0.22], ["Si", 0.375, 0.125, 0.22], ["Si", 0.125, 0.875, 0.22], ["Si", 0.375, 0.625, 0.22], ["Si", 0.625, 0.375, 0.22], ["Si", 0.875, 0.125, 0.22], ["Si", 0.625, 0.875, 0.22], ["Si", 0.875, 0.625, 0.22], ["Si", 0.0, 0.25, 0.176], ["Si", 0.25, 0.0, 0.176], ["Si", 0.0, 0.75, 0.176], ["Si", 0.25, 0.5, 0.176], ["Si", 0.5, 0.25, 0.176], ["Si", 0.75, 0.0, 0.176], ["Si", 0.5, 0.75, 0.176], ["Si", 0.75, 0.5, 0.176], ["Si", 0.125, 0.125, 0.132], ["Si", 0.375, 0.375, 0.132], ["Si", 0.125, 0.625, 0.132], ["Si", 0.375, 0.875, 0.132], ["Si", 0.625, 0.125, 0.132], ["Si", 0.875, 0.375, 0.132], ["Si", 0.625, 0.625, 0.132], ["Si", 0.875, 0.875, 0.132], ["Si", 0.0009, 0.9989, 0.0863], ["Si", 0.2485, 0.2513, 0.0864], ["Si", 0.9995, 0.501, 0.0855], ["Si", 0.2457, 0.7536, 0.0901], ["Si", 0.5015, 0.9966, 0.0896], ["Si", 0.7533, 0.247, 0.089], ["Si", 0.4999, 0.4998, 0.0879], ["Si", 0.7534, 0.7449, 0.0858], ["Si", 0.1284, 0.3791, 0.0402], ["Si", 0.3715, 0.1143, 0.0463], ["Si", 0.1247, 0.8695, 0.0427], ["Si", 0.3715, 0.6318, 0.0483], ["Si", 0.6252, 0.3688, 0.0463], ["Si", 0.8776, 0.1265, 0.0428], ["Si", 0.623, 0.8711, 0.0449], ["Si", 0.8718, 0.6199, 0.0372], ["Si", 0.9821, 0.2715, 0.9976], ["Si", 0.2707, 0.9739, 0.9995], ["Si", 0.0251, 0.7267, 0.9954], ["Si", 0.2426, 0.5307, 0.9995], ["Si", 0.5206, 0.2161, 0.0069], ["Si", 0.7288, 0.0142, 0.0028], ["Si", 0.4759, 0.7669, 0.0021], ["Si", 0.7579, 0.4646, 0.9965], ["O", 0.6464, 0.5795, 0.5653], ["O", 0.8846, 0.0794, 0.8156], ["O", 0.5254, 0.6827, 0.9624], ["O", 0.6822, 0.4731, 0.9502], ["O", 0.1323, 0.6247, 0.9833], ["Ti", 0.7774, 0.9247, 0.6408], ["O", 0.0118, 0.2223, 0.7296], ["O", 0.3895, 0.5944, 0.7924], ["O", 0.2236, 0.0858, 0.7311], ["O", 0.5663, 0.1258, 0.5463], ["O", 0.0782, 0.3854, 0.5935], ["Be", 0.8527, 0.6701, 0.6593], ["O", 0.3973, 0.4123, 0.6661], ["Be", 0.8872, 0.9762, 0.7796], ["O", 0.5441, 0.7618, 0.7462], ["O", 0.0275, 0.975, 0.7652], ["Be", 0.0518, 0.2576, 0.6784], ["O", 0.4257, 0.7197, 0.5611], ["O", 0.703, 0.0416, 0.609], ["Ti", 0.4442, 0.4776, 0.8361], ["O", 0.1981, 0.2629, 0.6731], ["O", 0.9929, 0.824, 0.5407], ["O", 0.0006, 0.6062, 0.5743], ["Be", 0.6691, 0.3728, 0.6834], ["Be", 0.282, 0.1773, 0.6995], ["O", 0.5377, 0.9235, 0.8086], ["Ti", 0.0071, 0.5202, 0.6324], ["O", 0.0441, 0.1332, 0.5526], ["O", 0.0444, 0.2159, 0.9556], ["O", 0.4288, 0.4913, 0.5889], ["O", 0.872, 0.3816, 0.4478], ["O", 0.4302, 0.6021, 0.8811], ["Ti", 0.6972, 0.8219, 0.7231], ["Ti", 0.778, 0.1313, 0.8619], ["O", 0.8241, 0.7684, 0.6227], ["Be", 0.1047, 0.1344, 0.5051], ["Ti", 0.5358, 0.0911, 0.8252], ["Be", 0.7214, 0.1837, 0.6191], ["O", 0.7177, 0.2461, 0.9081], ["O", 0.2136, 0.4818, 0.5344], ["O", 0.6132, 0.6916, 0.8202], ["Be", 0.4818, 0.8769, 0.6817], ["Ti", 0.9958, 0.7823, 0.5972], ["O", 0.7791, 0.8777, 0.7789], ["O", 0.0223, 0.5472, 0.48], ["O", 0.3054, 0.4047, 0.7394], ["O", 0.0268, 0.0276, 0.4853], ["O", 0.2211, 0.6016, 0.7106], ["Be", 0.681, 0.0489, 0.56], ["Be", 0.1335, 0.128, 0.9344], ["O", 0.3157, 0.8964, 0.773], ["Ti", 0.2253, 0.5489, 0.7656], ["O", 0.5745, 0.386, 0.7238], ["O", 0.7758, 0.9476, 0.9587], ["Be", 0.3354, 0.0311, 0.7554], ["Ti", 0.2346, 0.4323, 0.6832], ["O", 0.0755, 0.4667, 0.7726], ["O", 0.5427, 0.5301, 0.4909], ["O", 0.3775, 0.8725, 0.986], ["Ti", 0.6773, 0.3311, 0.7693], ["O", 0.1401, 0.7162, 0.7843], ["O", 0.3776, 0.7878, 0.665], ["O", 0.3778, 0.368, 0.4593], ["O", 0.6656, 0.2094, 0.8234], ["O", 0.8716, 0.3696, 0.9839], ["Be", 0.0954, 0.1186, 0.7545], ["O", 0.3192, 0.2607, 0.575], ["Ti", 0.4069, 0.1162, 0.5733], ["Ti", 0.1587, 0.862, 0.7545], ["O", 0.6566, 0.2102, 0.6636], ["Ti", 0.6833, 0.8332, 0.8295], ["Be", 0.436, 0.3584, 0.7139], ["Be", 0.4664, 0.8821, 0.7638], ["Be", 0.5105, 0.1758, 0.6618], ["Be", 0.506, 0.1201, 0.7372], ["O", 0.675, 0.0098, 0.8644], ["O", 0.7931, 0.363, 0.7141], ["O", 0.2394, 0.7665, 0.4982], ["Be", 0.5011, 0.5988, 0.5673], ["O", 0.787, 0.2498, 0.5812], ["O", 0.9214, 0.0403, 0.8927], ["O", 0.3144, 0.3738, 0.8353], ["O", 0.4262, 0.1233, 0.782], ["O", 0.2006, 0.2109, 0.4844], ["O", 0.5636, 0.0822, 0.4638], ["Be", 0.7061, 0.5248, 0.6084], ["O", 0.6245, 0.1169, 0.9892], ["O", 0.1499, 0.1336, 0.8831], ["O", 0.7857, 0.8051, 0.8774], ["O", 0.5769, 0.4237, 0.8049], ["O", 0.7955, 0.7092, 0.705], ["O", 0.0137, 0.6767, 0.6541], ["O", 0.1218, 0.1597, 0.8044], ["Be", 0.7508, 0.3927, 0.913], ["Be", 0.5137, 0.6697, 0.7841], ["Be", 0.4902, 0.4535, 0.6322], ["O", 0.7865, 0.0101, 0.5313], ["O", 0.4284, 0.2052, 0.7025], ["O", 0.2103, 0.5353, 0.6327], ["Be", 0.6495, 0.6031, 0.5133], ["O", 0.7244, 0.6949, 0.4873], ["O", 0.7199, 0.2525, 0.4928], ["Ti", 0.9377, 0.4729, 0.8382], ["O", 0.9217, 0.3646, 0.5339], ["O", 0.9758, 0.7906, 0.9509], ["O", 0.6228, 0.857, 0.6681], ["O", 0.4532, 0.0972, 0.6272], ["Ti", 0.23, 0.7259, 0.6608], ["O", 0.4598, 0.1413, 0.8749], ["O", 0.2112, 0.036, 0.9583], ["O", 0.1565, 0.8337, 0.698], ["O", 0.6476, 0.1585, 0.7447], ["O", 0.0359, 0.4222, 0.6844], ["O", 0.3405, 0.5017, 0.9603], ["O", 0.8452, 0.3863, 0.791], ["O", 0.9393, 0.9514, 0.6051], ["O", 0.8309, 0.4498, 0.8795], ["O", 0.9826, 0.6291, 0.8418], ["Ti", 0.97, 0.2519, 0.5869], ["Ti", 0.9478, 0.3743, 0.7398], ["Ti", 0.0409, 0.4907, 0.5344], ["O", 0.4724, 0.9769, 0.7218], ["Ti", 0.181, 0.2665, 0.8449], ["O", 0.8383, 0.5346, 0.6335], ["Be", 0.6114, 0.1552, 0.4996], ["O", 0.7863, 0.9947, 0.6962], ["O", 0.5197, 0.4002, 0.8906], ["O", 0.6269, 0.4472, 0.6405], ["O", 0.9635, 0.2118, 0.6416], ["O", 0.3888, 0.8964, 0.4545], ["Be", 0.7964, 0.2988, 0.5333], ["Be", 0.059, 0.7365, 0.8272], ["Ti", 0.5436, 0.2469, 0.9094], ["Ti", 0.0398, 0.0359, 0.8447], ["Ti", 0.2726, 0.4215, 0.5827], ["Be", 0.7136, 0.122, 0.7027], ["O", 0.4668, 0.2664, 0.961], ["O", 0.8741, 0.8683, 0.4546], ["O", 0.3296, 0.9745, 0.556], ["O", 0.061, 0.3659, 0.8576], ["Ti", 0.8743, 0.886, 0.9169], ["O", 0.1796, 0.7844, 0.6024], ["Ti", 0.2948, 0.8087, 0.5532], ["Ti", 0.4816, 0.5438, 0.9305], ["Ti", 0.9425, 0.9826, 0.5425], ["O", 0.0594, 0.8745, 0.8458]]}, "structure_after_r2scan": {"lattice_angstrom": [[10.88, 0.0, 0.0], [0.0, 10.88, 0.0], [0.0, 0.0, 30.904]], "sites_fractional": [["Si", 0.9742, 0.9745, 0.438], ["Si", 0.2704, 0.2756, 0.4416], ["Si", 0.9783, 0.4872, 0.4339], ["Si", 0.2854, 0.7947, 0.4481], ["Si", 0.4917, 0.9968, 0.4323], ["Si", 0.7709, 0.2794, 0.4403], ["Si", 0.4807, 0.4817, 0.4475], ["Si", 0.771, 0.7645, 0.4419], ["Si", 0.1301, 0.3795, 0.3961], ["Si", 0.3696, 0.133, 0.3942], ["Si", 0.1311, 0.876, 0.3994], ["Si", 0.3754, 0.6308, 0.4043], ["Si", 0.6193, 0.3796, 0.3989], ["Si", 0.8712, 0.126, 0.3978], ["Si", 0.629, 0.8707, 0.396], ["Si", 0.8718, 0.6307, 0.3935], ["Si", 0.0021, 0.2497, 0.3533], ["Si", 0.2478, 0.0021, 0.3521], ["Si", 0.0057, 0.7522, 0.3525], ["Si", 0.2542, 0.5083, 0.354], ["Si", 0.5019, 0.2525, 0.3521], ["Si", 0.7491, 0.0003, 0.3522], ["Si", 0.4996, 0.7462, 0.3539], ["Si", 0.7463, 0.5, 0.3523], ["Si", 0.125, 0.125, 0.308], ["Si", 0.375, 0.375, 0.308], ["Si", 0.125, 0.625, 0.308], ["Si", 0.375, 0.875, 0.308], ["Si", 0.625, 0.125, 0.308], ["Si", 0.875, 0.375, 0.308], ["Si", 0.625, 0.625, 0.308], ["Si", 0.875, 0.875, 0.308], ["Si", 0.0, 0.0, 0.264], ["Si", 0.25, 0.25, 0.264], ["Si", 0.0, 0.5, 0.264], ["Si", 0.25, 0.75, 0.264], ["Si", 0.5, 0.0, 0.264], ["Si", 0.75, 0.25, 0.264], ["Si", 0.5, 0.5, 0.264], ["Si", 0.75, 0.75, 0.264], ["Si", 0.125, 0.375, 0.22], ["Si", 0.375, 0.125, 0.22], ["Si", 0.125, 0.875, 0.22], ["Si", 0.375, 0.625, 0.22], ["Si", 0.625, 0.375, 0.22], ["Si", 0.875, 0.125, 0.22], ["Si", 0.625, 0.875, 0.22], ["Si", 0.875, 0.625, 0.22], ["Si", 0.0, 0.25, 0.176], ["Si", 0.25, 0.0, 0.176], ["Si", 0.0, 0.75, 0.176], ["Si", 0.25, 0.5, 0.176], ["Si", 0.5, 0.25, 0.176], ["Si", 0.75, 0.0, 0.176], ["Si", 0.5, 0.75, 0.176], ["Si", 0.75, 0.5, 0.176], ["Si", 0.125, 0.125, 0.132], ["Si", 0.375, 0.375, 0.132], ["Si", 0.125, 0.625, 0.132], ["Si", 0.375, 0.875, 0.132], ["Si", 0.625, 0.125, 0.132], ["Si", 0.875, 0.375, 0.132], ["Si", 0.625, 0.625, 0.132], ["Si", 0.875, 0.875, 0.132], ["Si", 0.0006, 0.9993, 0.0857], ["Si", 0.2468, 0.2515, 0.0858], ["Si", 0.001, 0.4994, 0.0848], ["Si", 0.2464, 0.7522, 0.0898], ["Si", 0.5013, 0.9966, 0.0895], ["Si", 0.7546, 0.2456, 0.0891], ["Si", 0.5003, 0.4996, 0.0883], ["Si", 0.7535, 0.7454, 0.0854], ["Si", 0.1284, 0.3795, 0.0373], ["Si", 0.3688, 0.1118, 0.046], ["Si", 0.1246, 0.8683, 0.042], ["Si", 0.3721, 0.629, 0.0477], ["Si", 0.6249, 0.3669, 0.0468], ["Si", 0.8763, 0.1272, 0.0408], ["Si", 0.6226, 0.8716, 0.0441], ["Si", 0.8728, 0.6184, 0.0365], ["Si", 0.9796, 0.2713, 0.9948], ["Si", 0.2723, 0.9691, 0.999], ["Si", 0.0282, 0.7234, 0.9954], ["Si", 0.2467, 0.5318, 0.997], ["Si", 0.518, 0.2158, 0.0081], ["Si", 0.7243, 0.0173, 0.0018], ["Si", 0.4762, 0.7647, 0.0024], ["Si", 0.7569, 0.4624, 0.9973], ["O", 0.6542, 0.5938, 0.5643], ["O", 0.9055, 0.0791, 0.8158], ["O", 0.5313, 0.6784, 0.9632], ["O", 0.6804, 0.4682, 0.9501], ["O", 0.1366, 0.6261, 0.9802], ["Ti", 0.7982, 0.9512, 0.6483], ["O", 0.0363, 0.2279, 0.7291], ["O", 0.4057, 0.5878, 0.7937], ["O", 0.2446, 0.0956, 0.7313], ["O", 0.5739, 0.1243, 0.547], ["O", 0.0918, 0.395, 0.591], ["Be", 0.872, 0.671, 0.6633], ["O", 0.418, 0.4155, 0.6652], ["Be", 0.907, 0.9835, 0.7768], ["O", 0.5188, 0.7614, 0.7409], ["O", 0.0406, 0.9806, 0.7589], ["Be", 0.0738, 0.2652, 0.6769], ["O", 0.4298, 0.7285, 0.5611], ["O", 0.7028, 0.0421, 0.6119], ["Ti", 0.4611, 0.4652, 0.8384], ["O", 0.2195, 0.2699, 0.6721], ["O", 0.0031, 0.832, 0.5441], ["O", 0.017, 0.6187, 0.5754], ["Be", 0.6797, 0.3824, 0.6799], ["Be", 0.3026, 0.1854, 0.6999], ["O", 0.555, 0.9149, 0.8098], ["Ti", 0.0231, 0.5291, 0.631], ["O", 0.0454, 0.1417, 0.5505], ["O", 0.0411, 0.2137, 0.9526], ["O", 0.4397, 0.4987, 0.5878], ["O", 0.8782, 0.3817, 0.4482], ["O", 0.4705, 0.5955, 0.8795], ["Ti", 0.7099, 0.7747, 0.7345], ["Ti", 0.7952, 0.1278, 0.8628], ["O", 0.8492, 0.7862, 0.634], ["Be", 0.1031, 0.1395, 0.503], ["Ti", 0.5522, 0.0853, 0.8286], ["Be", 0.721, 0.1869, 0.6169], ["O", 0.7358, 0.2369, 0.9095], ["O", 0.2217, 0.4956, 0.5322], ["O", 0.6526, 0.6955, 0.7982], ["Be", 0.5044, 0.8551, 0.6968], ["Ti", 0.0071, 0.7973, 0.6018], ["O", 0.8024, 0.8797, 0.7773], ["O", 0.0261, 0.5511, 0.4791], ["O", 0.3271, 0.4068, 0.7386], ["O", 0.024, 0.0313, 0.4847], ["O", 0.2426, 0.602, 0.71], ["Be", 0.6817, 0.0405, 0.5625], ["Be", 0.1346, 0.1246, 0.9346], ["O", 0.3238, 0.907, 0.7783], ["Ti", 0.2465, 0.5451, 0.7652], ["O", 0.5945, 0.402, 0.7232], ["O", 0.7707, 0.9494, 0.957], ["Be", 0.3538, 0.0363, 0.7553], ["Ti", 0.2563, 0.4382, 0.6811], ["O", 0.0948, 0.4613, 0.7697], ["O", 0.5446, 0.5324, 0.4914], ["O", 0.378, 0.8676, 0.984], ["Ti", 0.6916, 0.331, 0.7675], ["O", 0.1616, 0.7055, 0.7837], ["O", 0.4018, 0.7875, 0.6659], ["O", 0.3781, 0.3721, 0.4585], ["O", 0.6843, 0.1976, 0.8233], ["O", 0.8656, 0.367, 0.9758], ["Be", 0.1146, 0.1182, 0.7528], ["O", 0.3269, 0.2697, 0.5692], ["Ti", 0.4127, 0.1242, 0.5724], ["Ti", 0.1715, 0.8622, 0.7595], ["O", 0.6578, 0.2348, 0.6589], ["Ti", 0.7064, 0.8335, 0.8269], ["Be", 0.4565, 0.3641, 0.7137], ["Be", 0.471, 0.8856, 0.7676], ["Be", 0.5196, 0.1891, 0.6615], ["Be", 0.5257, 0.1226, 0.7381], ["O", 0.6987, 0.9998, 0.8639], ["O", 0.8081, 0.332, 0.71], ["O", 0.2427, 0.7745, 0.4989], ["Be", 0.5082, 0.6084, 0.566], ["O", 0.7968, 0.2478, 0.5804], ["O", 0.9391, 0.0199, 0.8921], ["O", 0.3223, 0.3694, 0.8356], ["O", 0.4491, 0.1265, 0.7851], ["O", 0.1985, 0.2157, 0.4821], ["O", 0.5698, 0.0827, 0.4641], ["Be", 0.7189, 0.5426, 0.6071], ["O", 0.621, 0.1205, 0.9852], ["O", 0.1591, 0.1318, 0.8833], ["O", 0.7929, 0.7892, 0.8753], ["O", 0.5897, 0.4133, 0.8063], ["O", 0.8098, 0.672, 0.7104], ["O", 0.0329, 0.6782, 0.657], ["O", 0.1395, 0.1514, 0.8045], ["Be", 0.782, 0.3789, 0.9213], ["Be", 0.5177, 0.6655, 0.7785], ["Be", 0.5048, 0.4649, 0.6304], ["O", 0.7866, 0.0016, 0.5336], ["O", 0.4472, 0.2123, 0.7046], ["O", 0.2272, 0.5395, 0.6317], ["Be", 0.6528, 0.6083, 0.5118], ["O", 0.7264, 0.6979, 0.4851], ["O", 0.7301, 0.2504, 0.493], ["Ti", 0.9409, 0.4689, 0.8386], ["O", 0.9232, 0.3798, 0.5359], ["O", 0.9739, 0.788, 0.9507], ["O", 0.6625, 0.8643, 0.6873], ["O", 0.4537, 0.1172, 0.6268], ["Ti", 0.252, 0.7333, 0.6625], ["O", 0.4826, 0.1294, 0.8797], ["O", 0.2114, 0.0321, 0.9579], ["O", 0.1834, 0.8353, 0.7028], ["O", 0.6636, 0.1721, 0.7423], ["O", 0.0503, 0.4242, 0.6831], ["O", 0.3453, 0.5041, 0.957], ["O", 0.857, 0.3957, 0.7874], ["O", 0.9491, 0.9658, 0.6059], ["O", 0.8446, 0.4409, 0.8825], ["O", 0.9947, 0.6234, 0.8397], ["Ti", 0.9786, 0.2606, 0.5859], ["Ti", 0.9706, 0.3762, 0.7378], ["Ti", 0.0478, 0.5021, 0.5341], ["O", 0.4782, 0.982, 0.7266], ["Ti", 0.1911, 0.2626, 0.8447], ["O", 0.8544, 0.5458, 0.6316], ["Be", 0.6228, 0.1516, 0.5002], ["O", 0.8266, 0.0616, 0.6883], ["O", 0.5228, 0.3825, 0.8913], ["O", 0.6408, 0.4703, 0.6402], ["O", 0.9896, 0.2199, 0.6398], ["O", 0.3935, 0.8992, 0.4546], ["Be", 0.8035, 0.3029, 0.5332], ["Be", 0.0767, 0.7264, 0.8249], ["Ti", 0.5588, 0.2383, 0.9154], ["Ti", 0.0567, 0.0302, 0.8446], ["Ti", 0.2824, 0.4294, 0.5792], ["Be", 0.7532, 0.1858, 0.7008], ["O", 0.4645, 0.2725, 0.9627], ["O", 0.8753, 0.8702, 0.4534], ["O", 0.3344, 0.9818, 0.5564], ["O", 0.0648, 0.3582, 0.8533], ["Ti", 0.8698, 0.8789, 0.918], ["O", 0.1907, 0.7968, 0.6058], ["Ti", 0.2985, 0.8169, 0.5536], ["Ti", 0.4984, 0.5366, 0.9324], ["Ti", 0.9451, 0.9875, 0.543], ["O", 0.0841, 0.8701, 0.8357]]}, "definitions": "The barrier for holes is the channel's valence edge less the insulator's, and that for electrons is the insulator's conduction edge less the channel's. By our own rule, the glass's valence edge passes over one filled level for every 20 anions, which in oxides usually puts it 0.2 to 0.7 eV under the highest, and with nitrogen can put it further. Its conduction edge passes over up to as many empty levels that are spread over fewer than ten atoms.", "notes_on_the_results": {"why_null": "Most of this design's stacks have no gap, so charge can cross their interfaces and pin the line-up. The mean barriers are left null, as are those of each stack with no gap."}, "run_times": ["r²SCAN and HSE06 on the channel's crystal in our DFT code (8 atoms): 26 s on 16 vCPUs (Intel Xeon).", "melt, quench and vibrations of the glass with PET-MAD, 6 runs (120 atoms): 2,001 to 2,997 s each on 4 vCPUs (AMD EPYC, Intel Xeon).", "r²SCAN relaxation of the glass in our DFT code, 6 runs (120 atoms): 255 to 1,014 s each on 16 vCPUs (AMD EPYC, Intel Xeon).", "levels of the glass in our DFT code, once with HSE06 and twice with dielectric-dependent PBE0, 6 runs (120 atoms): 254 to 688 s each on 16 vCPUs (AMD EPYC, Intel Xeon).", "melt and quench of the insulator on the channel with PET-MAD, 10 runs (234 atoms): 1,028 to 6,361 s each on 16 vCPUs (AMD EPYC).", "r²SCAN relaxation of the stack in our DFT code, 10 runs (234 atoms): 130 to 381 s each on 16 vCPUs (AMD EPYC, Intel Xeon)."]}